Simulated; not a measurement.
{"title": "The residual resistivity of IrAl (CsCl type) with Al on sites of Ir, 2.8 for each 100 of all its sites, which is 6% of its Ir sites", "composition, at.%": {"Ir": 47.2, "Al": 52.8}, "the perfect crystal": "IrAl (CsCl type), Pm-3m (221)", "series": ["The residual resistivity of IrAl (CsCl type) with Al on sites of Ir", "The residual resistivity of IrAl (CsCl type) with defects, about 3 for each 100 of all the crystal's sites", "The residual resistivity of aluminides with Al on sites of the other element, about 3 for each 100 of all the crystal's sites"], "method": "The Kubo–Greenwood formula, summed by our own script on the levels and velocities of plane-wave PAW DFT in VASP 6.6.1, in r²SCAN, PBEsol and LDA, all on structures that PBEsol relaxed at 400 eV on 2×2×2 k-points. Each method has one self-consistent run on each cell, on 8 other inequivalent k-points, at 400 eV, with a Gaussian smearing of 0.1 eV and the PBE PAW datasets Al and Ir. The runs have no spin, and no moments were tried. A periodic cell conducts perfectly by itself, so each one's conductivity, as a mean over directions, was summed with an added scattering rate η of 0.1 to 0.5 eV (a Lorentzian's half width), and fitted to 1/(ρ + aη) + cη. The result is the cells' mean ρ, and the extrapolation is our own. The atoms are at rest, so it leaves out phonons, as well as grain boundaries, surfaces, spin–orbit coupling and localisation beyond the cell.", "structures found by": "Three supercells of different shapes each had 106 Ir and 106 Al sites. In each, 6 random Ir atoms were replaced by Al. Each cell was shaken and relaxed on the learned potential PET-MAD, and PBEsol then relaxed its atoms and its cell. The disorder is frozen in, and wasn't annealed. We didn't calculate whether the crystal would hold so much, or would hold it in this form, so a real film may instead have other defects, clusters or a second phase.", "our tests": "We compared about 680 of our results with about 3 defects for each 100 sites, in PBEsol, with the dilute limit by another method and program, which they needn't match exactly. In hosts with ample carriers, about 530 defects with no spin gave a median of 0.99 times that limit, with four fifths between 0.78 and 1.22 times, and all between 0.3 and 2.5. Another 70 weak scatterers, whose limit is under 5 µΩ·cm, gave 0.8 to 2.3 times, and 34 that were run with spin 0.2 to 1.9. In semimetals and other hosts with few carriers, 46 gave 0.1 to 3.3 times. That leaves out the cases that we call unresolved and ten whose guests lay in another place, and no larger amount was compared. The functionals share these errors, so their spread is no bound on them.", "lab check": "This method narrowly passed its lab check on crystals. r²SCAN (or PBEsol, for three with moments) was off by a factor of 1.32 on average, where our limit for passing is 1.35, against the measured residual resistivities of 21 crystals with 2 to 26% of vacancies or solutes. It gave 0.6 to 1.3 times the measured value, but 3.5 times for one nitride whose perfect crystal is unstable. It put in the right order all ten pairs that differ only in amount, and whose measured values differ by over 20%. None had interstitials or exchanged atoms, and none was of NiAl, TiN, Ru, Mo, Rh or Ir.", "doubts": ["Spin–orbit coupling, which these values lack, raised the resistivity of a lone defect of their sort by 46% in our other runs.", "Some of these results are doubtful; see the notes after them."], "results": {"r²SCAN": {"the residual resistivity, in µΩ·cm": 46.9, "the same from each cell alone, µΩ·cm": [27.1, 55.4, 58.3], "the same from η of 0.2 to 0.6 eV, µΩ·cm": 63.4, "the same for the perfect crystal, which should give zero, µΩ·cm": 1.2, "states at the Fermi level, per eV and atom": 0.24, "the perfect crystal's states there": 0.18}, "PBEsol": {"the residual resistivity, in µΩ·cm": 48.0, "the same from each cell alone, µΩ·cm": [28.8, 57.6, 57.6], "the same from η of 0.2 to 0.6 eV, µΩ·cm": 64.4, "the same for the perfect crystal, which should give zero, µΩ·cm": 2.0, "states at the Fermi level, per eV and atom": 0.27, "the perfect crystal's states there": 0.19}, "LDA": {"the residual resistivity, in µΩ·cm": 46.0, "the same from each cell alone, µΩ·cm": [31.3, 54.4, 52.4], "the same from η of 0.2 to 0.6 eV, µΩ·cm": 61.7, "the same for the perfect crystal, which should give zero, µΩ·cm": 2.2, "states at the Fermi level, per eV and atom": 0.28, "the perfect crystal's states there": 0.19}}, "the methods' range, as % of their mean": 4, "the resistivity over the number of defects for each 100 of all the sites, µΩ·cm": {"r²SCAN": 17, "PBEsol": 17, "LDA": 16}, "the relaxed cells, in PBEsol": {"density, g/cm³": 12.9, "the perfect crystal's density, g/cm³": 13.6, "swelling over the perfect crystal with as many sites, % by volume (unsure by 0.5 points or more)": 0.7, "the largest principal strain of any cell against the perfect crystal, at equal volumes, % (unsure by up to 2 points)": 0.3, "rms move of the atoms from their sites, Å": 0.04, "shortest and typical distance from an atom of the first element to the nearest of the second, Å": {"Ir–Ir": [2.96, 2.98], "Ir–Al": [2.53, 2.58], "Al–Al": [2.61, 2.94]}}, "the first cell": {"vectors, Å": [[0.0, -11.972, 5.993], [3.004, -5.988, -11.99], [15.018, 2.993, 2.997]], "atoms, Å": [["Al", 4.51, -10.51, -7.48], ["Al", 4.5, -16.46, -4.5], ["Al", 4.45, -13.49, -4.46], ["Al", 4.51, -13.45, -1.5], ["Al", 4.45, -10.49, -4.46], ["Al", 4.53, -10.48, -1.5], ["Al", 4.46, -10.44, 1.47], ["Al", 4.47, -10.45, 4.53], ["Al", 3.0, -9.01, -9.03], ["Al", 4.49, -7.42, -7.51], ["Al", 4.45, -7.44, -4.46], ["Al", 4.52, -7.5, -1.5], ["Al", 4.51, -7.48, 1.5], ["Al", 4.57, -7.53, 4.43], ["Al", 4.5, -4.51, -7.49], ["Al", 4.51, -4.5, -4.5], ["Al", 4.52, -4.49, -1.51], ["Al", 4.5, -4.49, 1.51], ["Al", 7.56, -10.46, -7.55], ["Al", 4.47, -13.49, 1.47], ["Al", 4.49, -1.51, -1.47], ["Al", 4.48, -1.52, 1.48], ["Al", 7.47, -16.43, -4.54], ["Al", 7.57, -13.52, -4.43], ["Al", 7.5, -13.46, -1.5], ["Al", 6.05, -12.04, -5.98], ["Al", 7.57, -10.48, -4.45], ["Al", 7.49, -10.48, -1.5], ["Al", 7.56, -10.45, 1.46], ["Al", 6.0, -11.96, 2.98], ["Al", 7.54, -10.46, 4.52], ["Al", 7.52, -7.48, -7.52], ["Al", 6.0, -8.94, -5.95], ["Al", 7.57, -7.43, -4.46], ["Al", 7.5, -7.49, -1.5], ["Al", 7.51, -7.49, 1.5], ["Al", 7.51, -7.48, 4.49], ["Al", 10.51, -13.47, -4.5], ["Al", 7.47, -4.47, -7.46], ["Al", 7.5, -4.49, -4.49], ["Al", 7.5, -4.49, -1.5], ["Al", 7.51, -4.49, 1.5], ["Al", 10.51, -10.48, -7.49], ["Al", 7.54, -13.5, 1.47], ["Al", 7.53, -1.52, -1.48], ["Al", 7.54, -1.52, 1.46], ["Al", 10.54, -7.52, -7.47], ["Al", 7.55, -10.45, 7.45], ["Al", 10.51, -13.48, -1.51], ["Al", 10.51, -10.48, -4.51], ["Al", 10.52, -10.47, -1.5], ["Al", 10.51, -10.48, 1.5], ["Al", 10.51, -10.48, 4.48], ["Al", 10.51, -7.48, -4.5], ["Al", 10.52, -7.48, -1.5], ["Al", 10.51, -7.49, 1.5], ["Al", 10.52, -7.48, 4.49], ["Al", 13.52, -13.46, -4.5], ["Al", 9.04, -5.95, -9.01], ["Al", 10.57, -4.46, -7.46], ["Al", 10.51, -4.49, -4.49], ["Al", 10.53, -4.48, -1.5], ["Al", 10.51, -4.5, 1.5], ["Al", 10.52, -4.49, 4.5], ["Al", 10.51, -1.5, -4.48], ["Al", 10.52, -1.5, -1.51], ["Al", 10.51, -1.49, 1.51], ["Al", 13.52, -7.48, -7.5], ["Al", 10.51, 1.49, 1.5], ["Al", 13.52, -13.47, -1.5], ["Al", 13.52, -10.49, -4.49], ["Al", 13.51, -10.48, -1.5], ["Al", 13.52, -10.48, 1.5], ["Al", 13.52, -10.48, 4.49], ["Al", 13.52, -7.48, -4.5], ["Al", 13.51, -7.49, -1.5], ["Al", 13.52, -7.48, 1.5], ["Al", 13.51, -7.49, 4.49], ["Al", 13.51, -7.49, 7.49], ["Al", 13.52, -4.5, -7.5], ["Al", 13.49, -4.53, -4.53], ["Al", 13.48, -4.53, -1.46], ["Al", 13.52, -4.48, 1.49], ["Al", 13.52, -4.49, 4.5], ["Al", 16.52, -10.47, -4.5], ["Al", 13.49, -1.46, -4.53], ["Al", 13.48, -1.46, -1.46], ["Al", 13.53, -1.49, 1.5], ["Al", 13.47, -1.54, 4.46], ["Al", 13.52, 1.49, 1.5], ["Al", 16.48, -4.45, -7.52], ["Al", 16.51, -13.47, -1.5], ["Al", 16.51, -10.47, -1.5], ["Al", 16.5, -10.48, 1.51], ["Al", 1.5, -13.46, 1.49], ["Al", 16.48, -7.51, -4.44], ["Al", 16.51, -7.48, -1.51], ["Al", 1.49, -10.47, -1.49], ["Al", 1.5, -10.48, 1.5], ["Al", 1.5, -10.48, 4.49], ["Al", 16.51, -4.5, -4.49], ["Al", 16.55, -4.53, -1.48], ["Al", 1.48, -7.47, -1.5], ["Al", 1.5, -7.47, 1.51], ["Al", 4.45, -13.49, -7.54], ["Al", 16.53, -1.48, -4.53], ["Al", 14.99, -2.98, -2.97], ["Al", 1.53, -4.46, -4.47], ["Al", 1.48, -4.49, -1.5], ["Al", 1.56, -4.54, 1.47], ["Al", 1.49, -1.5, -1.5], ["Al", 4.54, -7.45, -10.52], ["Ir", 18.01, -8.92, -6.0], ["Ir", 15.01, -8.97, 8.98], ["Ir", 2.99, -14.97, -6.0], ["Ir", 2.99, -14.97, -3.0], ["Ir", 3.02, -11.99, -5.98], ["Ir", 2.98, -11.97, -2.98], ["Ir", 2.99, -11.97, -0.01], ["Ir", 3.05, -11.97, 3.0], ["Ir", 3.04, -8.98, -6.03], ["Ir", 2.99, -8.98, -2.97], ["Ir", 2.99, -8.97, -0.01], ["Ir", 2.99, -8.98, 2.99], ["Ir", 2.99, -6.03, -9.01], ["Ir", 2.94, -5.97, -5.99], ["Ir", 3.0, -5.98, -2.98], ["Ir", 3.01, -6.0, -0.02], ["Ir", 3.02, -6.01, 3.05], ["Ir", 3.0, -2.99, -6.01], ["Ir", 3.0, -2.99, -3.0], ["Ir", 3.0, -3.01, -0.02], ["Ir", 2.99, 0.01, -0.01], ["Ir", 5.99, -14.87, -6.0], ["Ir", 5.99, -14.96, -2.99], ["Ir", 6.01, -11.99, -3.05], ["Ir", 6.01, -11.97, 0.06], ["Ir", 5.96, -8.97, -8.97], ["Ir", 6.01, -8.98, -3.07], ["Ir", 6.01, -8.98, -0.01], ["Ir", 6.02, -9.06, 2.98], ["Ir", 6.02, -8.98, 6.0], ["Ir", 6.06, -5.97, -9.0], ["Ir", 6.01, -6.05, -5.98], ["Ir", 6.01, -5.99, -2.99], ["Ir", 6.01, -5.99, 0.0], ["Ir", 6.03, -5.99, 2.98], ["Ir", 6.0, -2.99, -5.99], ["Ir", 6.0, -2.94, -3.0], ["Ir", 6.01, -3.0, 0.0], ["Ir", 6.03, -2.94, 2.98], ["Ir", 6.01, 0.0, 0.0], ["Ir", 9.03, -15.05, -2.98], ["Ir", 8.96, -11.99, -6.0], ["Ir", 9.03, -11.98, -2.98], ["Ir", 9.02, -11.97, -0.01], ["Ir", 8.97, -11.98, 2.99], ["Ir", 8.97, -8.97, -5.99], ["Ir", 9.03, -8.97, -2.98], ["Ir", 9.02, -8.97, -0.01], ["Ir", 9.02, -8.97, 3.0], ["Ir", 9.03, -8.96, 5.99], ["Ir", 9.02, -5.98, -6.05], ["Ir", 9.02, -5.97, -2.98], ["Ir", 9.01, -5.99, 0.01], ["Ir", 9.01, -5.99, 3.0], ["Ir", 9.02, -3.0, -5.99], ["Ir", 9.02, -3.0, -3.0], ["Ir", 9.02, -3.01, 0.0], ["Ir", 9.03, -3.0, 3.0], ["Ir", 9.03, 0.0, 0.0], ["Ir", 12.03, -14.96, -3.0], ["Ir", 12.02, -11.97, -6.0], ["Ir", 12.01, -11.97, -3.0], ["Ir", 12.01, -11.97, -0.01], ["Ir", 12.01, -11.96, 2.99], ["Ir", 12.03, -8.99, -5.99], ["Ir", 12.01, -8.98, -3.0], ["Ir", 12.01, -8.98, 0.0], ["Ir", 12.02, -8.98, 2.99], ["Ir", 12.01, -8.98, 5.99], ["Ir", 11.97, -5.99, -8.99], ["Ir", 12.02, -6.0, -5.99], ["Ir", 12.0, -5.99, -3.0], ["Ir", 12.01, -6.0, 0.01], ["Ir", 12.02, -5.99, 3.0], ["Ir", 12.02, -5.99, 5.99], ["Ir", 12.02, -2.99, -5.99], ["Ir", 12.08, -2.99, -3.0], ["Ir", 12.01, -2.99, 0.01], ["Ir", 12.01, -3.0, 2.99], ["Ir", 12.01, 0.01, 0.01], ["Ir", 12.01, 0.0, 2.99], ["Ir", 15.01, -14.96, -3.02], ["Ir", 15.01, -11.98, -3.0], ["Ir", 15.01, -11.96, -0.01], ["Ir", 15.02, -12.03, 2.99], ["Ir", 15.01, -8.99, -5.99], ["Ir", 15.0, -8.99, -2.99], ["Ir", 15.01, -8.98, 0.0], ["Ir", 15.01, -8.98, 3.0], ["Ir", 15.01, -8.98, 5.99], ["Ir", 15.07, -6.0, -6.0], ["Ir", 15.0, -5.94, -2.99], ["Ir", 15.01, -5.99, 0.01], ["Ir", 15.01, -5.98, 3.0], ["Ir", 15.0, -6.0, 5.99], ["Ir", 15.0, -2.99, -5.95], ["Ir", 15.01, -2.99, -0.06], ["Ir", 15.02, -3.0, 2.99], ["Ir", 15.01, 0.01, 0.01], ["Ir", 15.02, 0.0, 3.07]]}, "notes_on_the_results": {"doubts": ["In r²SCAN, PBEsol and LDA the cells differ so much that the value is over 15% unsure.", "In r²SCAN, PBEsol and LDA a higher range of η moves the value by over 20%."]}, "run_times": ["relaxations with the learned potential PET-MAD, and not DFT, 4 runs (212 atoms): 22 to 42 s each on 4 vCPUs (AMD EPYC, Intel Xeon).", "PBEsol relaxation, in VASP, 4 runs (212 atoms): 726 to 1,653 s each on 32 vCPUs (AMD EPYC).", "r²SCAN single point with optical matrix elements, in VASP, 6 runs (212 atoms): 1,702 to 2,743 s each on 32 vCPUs (AMD EPYC).", "PBEsol single point with optical matrix elements, in VASP, 6 runs (212 atoms): 1,073 to 2,775 s each on 32 vCPUs (AMD EPYC, Intel Xeon).", "LDA single point with optical matrix elements, in VASP, 6 runs (212 atoms): 776 to 2,075 s each on 32 vCPUs (AMD EPYC, Intel Xeon)."]}